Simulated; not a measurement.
{"formula": "VCr3", "space_group": "Immm", "property": "Bader charges", "method": {"name": "r²SCAN, with Bader's analysis of the density", "program": "our DFT code", "known_error": "In our tests on over 100 crystals, our DFT code's and VASP's mean charges of an element differed by 0.01 e in the median, and by about 0.3 e at most, in perchlorates, where our DFT code's match a calculation with all the electrons."}, "notes": ["Sites are numbered by element in the order of the structure's list, and are given only where an element's atoms differ by 0.05 e or more.", "A Bader charge is not an oxidation state: in a salt it's usually smaller, and in an alloy it also counts how the atoms share the space.", "Our own script averages the atoms' charges, and gives any maximum of the density on a bond between two like atoms of a non-metal or metalloid to those atoms.", "Electrons between the atoms, as in an electride, count as an atom's unless the density has a maximum there.", "The remaining notes are on the crystal's structure and ground state.", "r²SCAN puts the magnetic metals Cr, Fe and Co too low in energy beside many of their compounds, so one that has been made can seem unstable, most of all where that element is among its competing phases.", "r²SCAN can give a metal moments that are too large, or that the real one lacks, and can choose the wrong order."], "values": {"mean_charges_e": {"V": 0.45, "Cr": -0.15}, "charges_of_unlike_sites_e": {"Cr1": -0.19, "Cr2": -0.13}, "mean_basin_volumes_Å3": {"V": 11.7, "Cr": 13.3}}, "structure": {"cell": {"a": 2.922, "b": 4.181, "c": 8.451}, "sites": [["V", "2a", 0, 0, 0], ["Cr", "2c", 0.5, 0.5, 0], ["Cr", "4j", 0.5, 0, 0.2515]], "relaxed_in": "r²SCAN", "starting_structure": "a calculated one from the Open Quantum Materials Database"}, "ground_state": {"method": "r²SCAN", "program": "our DFT code", "energy_above_hull_meV_per_atom": 31, "magnetic_order": "antiferromagnetic"}, "run_times": {"this_property": ["Our DFT code, r²SCAN single point with Bader charges (8 atoms, 840 k-points, spin-polarised): 24 s on 16 vCPUs (AMD EPYC)."]}}